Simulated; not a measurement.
{"formula": "RbCuCl3", "space_group": "C2/c", "property": "orbital make-up of the electronic states", "method": {"name": "r²SCAN+U+rVV10 (U = 3 eV on Cu), with Löwdin's projections of the states", "program": "our DFT code", "known_error": "In our tests on eleven compounds of Cr to Ni, VASP's U, which acts on other orbitals than our DFT code's, gave the d states 1 to 9 points more of the valence edge, in one made the lowest empty state another band's, and moved the d states' centre up by up to 0.4 eV and the anion's p down by up to 0.6 in the five where those were compared, while another choice of orbitals often changes a share by 10 to 60% of itself."}, "notes": ["Our DFT code projects the states on free atoms' orbitals, made orthogonal by Löwdin's method, and our own script averages over energy, so counts and shares are approximate.", "A shell's centre is the mean energy of the middle 80% of its filled states, over all its element's atoms, and its marks are the means around their 10% and 90% points. Its count includes its share of the bonds, so a formally empty shell has one too.", "Energies are from the valence-band top, and states are counted down to −12 eV, or −17 for Rb 4p and Cl 3p. A shell may have gaps between its marks, so its centre is a mean and needn't be a level. Weight in a distant band can pull a mark far out, and the centre too.", "The U lowers the filled states of the shell that it acts on and raises the empty ones, so these figures depend on its size.", "The shares of the highest filled and the lowest empty state are means over any states that are degenerate with them. Those within 0.3 eV can differ, since a flatter band nearby can outweigh that state.", "The rest of the states lies in shells that aren't named, such as most elements' outer s, or in no orbital, as between the atoms. Most metals' empty p shells aren't projected on, so their neighbours' counts and shares take in part of that weight.", "These states are calculated without spin–orbit coupling, which would split Rb 4p.", "The remaining notes are on the crystal's structure and ground state.", "In our tests on five chlorides and bromides, the gap in r²SCAN with a U was up to 1.5 eV too narrow.", "r²SCAN+U+rVV10 can choose the wrong magnetic order, or give one to a crystal that really has none.", "With a U, an order of the d orbitals can distort a crystal far more than it really does."], "caution": "The crystal's structure or ground state is in some doubt; see the notes after the results.", "structure": {"cell": {"a": 6.92, "b": 11.737, "c": 6.075, "beta": 90.17}, "sites": [["Rb", "4e", 0, 0.336, 0.25], ["Cu", "4a", 0, 0, 0], ["Cl", "4e", 0, 0.8469, 0.25], ["Cl", "8f", 0.2457, 0.0847, 0.1951]], "relaxed_in": "r²SCAN+U+rVV10 (U = 3 eV on Cu)", "starting_structure": "a calculated one from the Materials Project"}, "values": {"filled_shells": {"Rb 4p": {"electrons_per_atom": 6.0, "centre_eV": -8.96, "lower_mark_eV": -9.0, "upper_mark_eV": -8.9}, "Cu 3d": {"electrons_per_atom": 9.3, "centre_eV": -3.4, "lower_mark_eV": -4.9, "upper_mark_eV": -1.5}, "Cl 3p": {"electrons_per_atom": 5.6, "centre_eV": -1.86, "lower_mark_eV": -4.1, "upper_mark_eV": -0.5}}, "shares_within_0.3_eV_of_the_valence_band_top_percent": {"Cl 3p": 81, "Cu 3d": 17, "the rest": 1}, "shares_within_0.3_eV_of_the_conduction_band_bottom_percent": {"Cu 3d": 54, "Cl 3p": 43, "the rest": 3}, "shares_of_the_highest_filled_state_percent": {"Cl 3p": 83, "Cu 3d": 16, "the rest": 1}, "shares_of_the_lowest_empty_state_percent": {"Cu 3d": 55, "Cl 3p": 42, "the rest": 3}}, "ground_state": {"method": "r²SCAN+U+rVV10", "program": "our DFT code", "energy_above_hull_meV_per_atom": 0, "magnetic_order": "antiferromagnetic"}, "notes_on_the_results": {"notes": ["The highest energy at which Rb 4p holds most of the states is −8.89 eV, and the next band begins 3.50 eV above that.", "The remaining notes are on the crystal's structure and ground state.", "The crystal's relaxation began in space group P6_3/mmc with 10 atoms in the primitive cell, and didn't keep that symmetry.", "The electrons with a U may settle in several states, and this is the lowest that a search found in this cell."]}, "run_times": {"this_property": ["Our DFT code, r²SCAN+U+rVV10 single point with density of states (20 atoms, 48 k-points, 360-point k-mesh for the density of states, spin-polarised): 67 s on 16 vCPUs (AMD EPYC)."]}}